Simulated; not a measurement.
{"conductor": "Pt (fcc)", "space_group": "Fm-3m (225)", "shape": "a free-standing (111) film", "atoms_in_the_bare_cut's_repeat": "Pt5", "cover_on_the_upper_face": "F", "nominal_thickness_nm_at_PBEsol's_lattice": 1.13, "series": ["The (111) films of Pt (fcc), with F on the upper face", "Covers on the 1.13 nm (111) film of Pt (fcc)"], "about": "The ballistic conductance counts the channels that are open along the current, with the atoms at rest. It's the most that this perfect periodic structure could pass, with ideal contacts, and isn't a resistivity: a real line conducts far less once it's longer than a mean free path, and roughness can scatter its surface's states most.", "method": "Plane-wave PAW DFT in VASP, in PBEsol, r²SCAN, RPBE and PBEsol+SOC, at 450 eV, with the datasets F and Pt, about 13 Å of vacuum and no dipole correction. The structure is PBEsol's, and in r²SCAN and RPBE it's scaled evenly to that method's own bulk volume, without being relaxed again. PBEsol+SOC adds spin–orbit coupling to PBEsol's converged potential, without further self-consistency. The self-consistent run, which gives the work function, has a Gaussian smearing of 0.06 eV, and k-points that span 60 Å or more. In its fixed potential we took the bands and their slopes at 170 k-points in PBEsol. Our own script then continued each level linearly across its cell of that mesh, found the chemical potential at 300 K, and averaged the number of open channels over the electrons' energies. The bulk's values are calculated likewise, along the same direction. The nominal thickness is that of a layer that holds the conductor's atoms at the bulk's mean volume for an atom. The adsorption energy is over the bare film and half of a molecule of F2, at 0 K and with no zero-point energy, so a negative one binds. 1 fΩ m² is 10⁻¹⁵ Ω m², and one quantum is 77.5 µS.", "structure_found_by": "It's a flat cut through the crystal. It keeps PBEsol's bulk lattice along its plane, in the shortest repeat. PBEsol relaxed all its atoms, both as cut and from a shaken start with no symmetry. The shaken one ended no lower, to within 4 meV, so PBEsol then relaxed the other. Longer repeats and other packings weren't searched, so it needn't be the lowest form, and a real film might reconstruct or break up. One F atom in each 2 of those repeats was then set on the upper face at 6 places in turn, and the whole film was shaken and relaxed in PBEsol. Those ended up to 0.03 eV apart, and PBEsol relaxed the lowest, in any symmetry that it nearly had and that cost it no energy. It did the same for the next that was over 0.02 eV higher, and this is the lower of the two. Other coverages, other orders and starts beneath the face weren't tried. The cover has one atom in every 2 repeats of the bare film, or 7.5 per nm². It's perfectly ordered, so it changes the bands but scatters nothing. Its atoms lie 2.8 Å apart, in rows that are 4.8 Å apart and run at 60° to [10-1] and 30° to [1-21]. PBEsol's relaxation has 0.1 eV of smearing, and k-points that span 40 Å or more. With those it also tried a start with parallel moments and one with mixed signs. No moment of 0.1 μB stayed that lowers the cell by 3 meV, so the final runs start with no spin.", "tests": "Our sums gave free electrons' exact conductance within 1% in one, two and three dimensions, but they can miscount at a node or a small gap, usually upwards, unless the mesh there is very fine. Several metals' bulk conductances are within about 1% of those that a second code, our DFT code, gave by another method, and CoSi's and CuAl2's within 3%. A finer mesh moved most tested bulks' by at most about 1%. In seven films, of Cu, Ru, Mo, NiAl, MoP, CoSi and NbAs, a cutoff of 600 eV, 5 Å more vacuum, denser k-points or a finer mesh for the bands moved r²SCAN's conductance by at most 1.1%, its excess energy by 0.4% and its work function by 0.03 eV (0.7%). ", "lab_check": "The conductance hasn't been checked against measurements. The work functions missed our check, on 24 clean faces of ten elements, in films of 1.5 nm or more, against Derry, Kern and Worth's recommended values (as arXiv:1902.07811 quotes them). On average r²SCAN's were 0.28 eV (5.9%) off, PBEsol's 0.20 eV (4.2%) and RPBE's 0.41 eV (8.7%), mostly too low, where our mark was 5%. Their changes between faces were 38 to 43% off, against a mark of 35%, though about 89% had the right sign.", "results": {"PBEsol": {"ballistic_conductance_along": {"[10-1]": {"in_quanta_of_2e2_over_h_per_nm_of_width": 22.4, "per_area_of_the_cross_section_per_fOhm_m2": 1.53, "the_bulk's_per_fOhm_m2": 2.14, "over_the_bulk's": 0.718, "over_the_bare_film's": 0.778, "quanta_with_the_chemical_potential_shifted_by_eV": {"-0.2": 22.5, "-0.1": 22.9, "+0.1": 17.6, "+0.2": 15.1}, "conductivity_over_the_bulk's_if_all_states_had_one_lifetime": 0.452}, "[1-21]": {"in_quanta_of_2e2_over_h_per_nm_of_width": 23.5, "per_area_of_the_cross_section_per_fOhm_m2": 1.61, "the_bulk's_per_fOhm_m2": 2.17, "over_the_bulk's": 0.745, "over_the_bare_film's": 0.859, "quanta_with_the_chemical_potential_shifted_by_eV": {"-0.2": 23.2, "-0.1": 23.1, "+0.1": 19.5, "+0.2": 17.1}, "conductivity_over_the_bulk's_if_all_states_had_one_lifetime": 0.5}}, "density_of_states_at_the_chemical_potential_per_eV_and_atom_of_the_conductor": 2.19, "the_bulk's_density_of_states": 2.0, "mean_of_the_two_faces'_work_functions_eV": 6.79, "adsorption_energy_eV_per_atom": -1.88}, "r²SCAN": {"lengths_scaled_by": 1.0068, "ballistic_conductance_along": {"[10-1]": {"in_quanta_of_2e2_over_h_per_nm_of_width": 21.3, "per_area_of_the_cross_section_per_fOhm_m2": 1.45, "the_bulk's_per_fOhm_m2": 2.03, "over_the_bulk's": 0.713, "over_the_bare_film's": 0.777, "quanta_with_the_chemical_potential_shifted_by_eV": {"-0.2": 21.7, "-0.1": 21.7, "+0.1": 17.0, "+0.2": 14.5}, "conductivity_over_the_bulk's_if_all_states_had_one_lifetime": 0.456}, "[1-21]": {"in_quanta_of_2e2_over_h_per_nm_of_width": 22.2, "per_area_of_the_cross_section_per_fOhm_m2": 1.51, "the_bulk's_per_fOhm_m2": 2.06, "over_the_bulk's": 0.733, "over_the_bare_film's": 0.849, "quanta_with_the_chemical_potential_shifted_by_eV": {"-0.2": 22.5, "-0.1": 22.1, "+0.1": 18.5, "+0.2": 16.1}, "conductivity_over_the_bulk's_if_all_states_had_one_lifetime": 0.5}}, "density_of_states_at_the_chemical_potential_per_eV_and_atom_of_the_conductor": 2.1, "the_bulk's_density_of_states": 1.97, "mean_of_the_two_faces'_work_functions_eV": 6.89, "adsorption_energy_eV_per_atom": -2.0}, "RPBE": {"lengths_scaled_by": 1.0189, "ballistic_conductance_along": {"[10-1]": {"in_quanta_of_2e2_over_h_per_nm_of_width": 21.3, "per_area_of_the_cross_section_per_fOhm_m2": 1.43, "the_bulk's_per_fOhm_m2": 2.01, "over_the_bulk's": 0.711, "over_the_bare_film's": 0.772, "quanta_with_the_chemical_potential_shifted_by_eV": {"-0.2": 21.8, "-0.1": 22.1, "+0.1": 16.6, "+0.2": 14.2}, "conductivity_over_the_bulk's_if_all_states_had_one_lifetime": 0.449}, "[1-21]": {"in_quanta_of_2e2_over_h_per_nm_of_width": 22.1, "per_area_of_the_cross_section_per_fOhm_m2": 1.48, "the_bulk's_per_fOhm_m2": 2.04, "over_the_bulk's": 0.726, "over_the_bare_film's": 0.836, "quanta_with_the_chemical_potential_shifted_by_eV": {"-0.2": 22.9, "-0.1": 22.3, "+0.1": 18.4, "+0.2": 15.9}, "conductivity_over_the_bulk's_if_all_states_had_one_lifetime": 0.493}}, "density_of_states_at_the_chemical_potential_per_eV_and_atom_of_the_conductor": 2.36, "the_bulk's_density_of_states": 2.21, "mean_of_the_two_faces'_work_functions_eV": 6.63, "adsorption_energy_eV_per_atom": -1.67}, "PBEsol+SOC": {"ballistic_conductance_along": {"[10-1]": {"in_quanta_of_2e2_over_h_per_nm_of_width": 18.3, "per_area_of_the_cross_section_per_fOhm_m2": 1.25, "the_bulk's_per_fOhm_m2": 1.76, "over_the_bulk's": 0.711, "over_the_bare_film's": 0.8, "quanta_with_the_chemical_potential_shifted_by_eV": {"-0.2": 18.8, "-0.1": 19.8, "+0.1": 15.5, "+0.2": 13.8}, "conductivity_over_the_bulk's_if_all_states_had_one_lifetime": 0.488}, "[1-21]": {"in_quanta_of_2e2_over_h_per_nm_of_width": 19.2, "per_area_of_the_cross_section_per_fOhm_m2": 1.32, "the_bulk's_per_fOhm_m2": 1.77, "over_the_bulk's": 0.742, "over_the_bare_film's": 0.867, "quanta_with_the_chemical_potential_shifted_by_eV": {"-0.2": 19.5, "-0.1": 20.7, "+0.1": 16.9, "+0.2": 15.3}, "conductivity_over_the_bulk's_if_all_states_had_one_lifetime": 0.565}}, "density_of_states_at_the_chemical_potential_per_eV_and_atom_of_the_conductor": 1.81, "the_bulk's_density_of_states": 1.74}}, "agreement_on_the_conductance_per_area": {"[10-1]": {"range_across_methods_as_percent_of_their_mean": 20, "it_is": "below the bulk's in every method"}, "[1-21]": {"range_across_methods_as_percent_of_their_mean": 20, "it_is": "below the bulk's in every method"}}, "inside_the_film": {"about": "In PBEsol. The shares of the conductance along [10-1] weigh each state by its projections on the atoms' spheres, which favour d orbitals.", "layers": 5, "spacings_of_the_top_layers_in_the_bulk_and_here_A": [[2.262, 2.253], [2.262, 2.24], [2.262, 2.244]], "the_cover": {"atoms_per_nm2": 7.5, "height_over_the_conductor's_highest_atom_A": 1.93, "bonds_within_1.25_times_its_shortest_A": {"Pt": [1.93]}, "percent_of_the_conductance": 1.1}, "percent_of_the_conductance_by_layer_from_the_top": [["Pt2", 16.6], ["Pt2", 21.0], ["Pt2", 21.0], ["Pt2", 22.0], ["Pt2", 18.2]]}, "structure_in_PBEsol": {"repeat_A": [[4.1548, 2.3988, 0.0], [-1.3849, 2.3988, 0.0]], "currents'_directions": {"[10-1]": [1.0, 0.0, 0.0], "[1-21]": [0.0, -1.0, 0.0]}, "atoms_A": [["Pt", 1.514, 0.874, 7.388], ["Pt", 0.13, 0.075, 9.662], ["Pt", 2.905, 1.677, 11.897], ["Pt", 1.513, 0.873, 14.134], ["Pt", 0.119, 0.069, 16.425], ["Pt", 2.901, 3.274, 7.38], ["Pt", 1.516, 2.474, 9.657], ["Pt", 4.286, 4.074, 11.911], ["Pt", 2.908, 3.278, 14.154], ["Pt", 1.507, 2.469, 16.369], ["F", 0.142, 0.082, 18.354]]}, "run_times": ["PBEsol relaxation of a bulk crystal, in VASP, 2 runs (1 atoms): 8 to 11 s each on 16 vCPUs (AMD EPYC).", "PBEsol bands of a bulk crystal, in VASP (1 atoms): 111 s on 16 vCPUs (AMD EPYC).", "r²SCAN relaxation of a bulk crystal, in VASP, 2 runs (1 atoms): 14 to 28 s each on 16 vCPUs (AMD EPYC).", "r²SCAN bands of a bulk crystal, in VASP (1 atoms): 319 s on 16 vCPUs (AMD EPYC).", "RPBE relaxation of a bulk crystal, in VASP, 2 runs (1 atoms): 6 to 22 s each on 16 vCPUs (AMD EPYC).", "RPBE bands of a bulk crystal, in VASP (1 atoms): 39 s on 16 vCPUs (AMD EPYC).", "PBEsol bands with spin–orbit coupling of a bulk crystal, in VASP (1 atoms): 564 s on 16 vCPUs (AMD EPYC).", "PBEsol relaxation of a film, in VASP, 13 runs (5 to 11 atoms): 29 to 1,300 s each on 16 vCPUs (AMD EPYC, Intel Xeon).", "PBEsol single point of a film, in VASP, 7 runs (5 to 11 atoms): 47 to 954 s each on 16 vCPUs (AMD EPYC, Intel Xeon).", "PBEsol bands of a film, in VASP, 2 runs (5 to 11 atoms): 91 to 929 s each on 16 vCPUs (Intel Xeon).", "PBEsol single point of a bulk crystal, in VASP (1 atoms): 41 s on 16 vCPUs (AMD EPYC).", "r²SCAN bands of a film, in VASP, 2 runs (5 to 11 atoms): 270 to 2,257 s each on 16 vCPUs (AMD EPYC, Intel Xeon).", "r²SCAN single point of a bulk crystal, in VASP (1 atoms): 48 s on 16 vCPUs (AMD EPYC).", "RPBE bands of a film, in VASP, 2 runs (5 to 11 atoms): 93 to 633 s each on 16 vCPUs (Intel Xeon).", "RPBE single point of a bulk crystal, in VASP (1 atoms): 27 s on 16 vCPUs (Intel Xeon).", "PBEsol bands with spin–orbit coupling of a film, in VASP, 2 runs (5 to 11 atoms): 426 to 3,359 s each on 16 vCPUs (AMD EPYC, Intel Xeon).", "PBEsol relaxation of a film, in VASP, which ended unfinished, 3 runs (11 atoms): 1,525 to 2,163 s each on 16 vCPUs (AMD EPYC, Intel Xeon).", "PBEsol relaxation of a molecule, in VASP, 2 runs (2 atoms): 6 to 47 s each on 16 vCPUs (AMD EPYC).", "PBEsol single point of a molecule, in VASP (2 atoms): 12 s on 16 vCPUs (AMD EPYC).", "r²SCAN single point of a film, in VASP (5 atoms): 189 s on 16 vCPUs (Intel Xeon).", "r²SCAN relaxation of a molecule, in VASP, 2 runs (2 atoms): 22 to 31 s each on 16 vCPUs (AMD EPYC).", "r²SCAN single point of a molecule, in VASP (2 atoms): 42 s on 16 vCPUs (AMD EPYC).", "RPBE single point of a film, in VASP (5 atoms): 65 s on 16 vCPUs (AMD EPYC).", "RPBE relaxation of a molecule, in VASP, 2 runs (2 atoms): 8 to 17 s each on 16 vCPUs (AMD EPYC).", "RPBE single point of a molecule, in VASP (2 atoms): 12 s on 16 vCPUs (AMD EPYC)."]}